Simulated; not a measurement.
{"formula": "CaPtSb", "space_group": "Pnma", "property": "surface energy and work function", "of": {"face": "(0 0 1)", "termination": "PtSb, with Ca at 0.87 Å beneath it as cut"}, "method": {"name": "r²SCAN on a slab", "program": "dft", "known_error": "In our r²SCAN tests, work functions were 0.2 eV too low on average and up to 0.7 (37 faces of 16 crystals), and five elements' mean surface energies within 21% of measurement; compounds' are untested."}, "notes": ["The surface stress is rough: in our test on one face of a metal, it went from 0.8 to 1.9 N/m with the mesh and the thickness.", "The cut breaks 11.8 Ca–Pt (3.12 to 3.40 Å), 11.8 Ca–Sb (3.28 to 3.37 Å), 11.8 Pt–Sb (2.69 Å) and 5.9 Ca–Ca (3.89 Å) bonds per nm², for the two new faces together.", "The slab is bare and stoichiometric. A learned potential (PET-OMat) chose its cut and starting positions, from which r²SCAN relaxed it. A reconstruction may have been missed, and no other thickness was tried.", "The values leave out spin–orbit coupling."], "caution": "The crystal's structure or ground state is in some doubt; see the notes after the results.", "values": {"surface_energy_J_per_m2": 1.03, "work_function_eV": 4.4, "tensile_surface_stress_averaged_over_directions_N_per_m": 0.7, "outer_atoms_move_out_from_slab_middle_A": {"Sb": 0.12, "Pt": -0.46}}, "structure": {"cell": {"a": 7.367, "b": 4.6, "c": 7.903}, "sites": [["Ca", "4c", 0.0075, 0.25, 0.1982], ["Pt", "4c", 0.3037, 0.25, 0.9153], ["Sb", "4c", 0.1872, 0.25, 0.5908]], "relaxed_in": "r²SCAN", "starting_structure": "a calculated one from the Materials Project", "slab": {"atoms": 24, "thickness_A": 15.8, "surface_cell": {"a": 4.6, "b": 7.37, "gamma": 90.0}}}, "ground_state": {"method": "r²SCAN", "program": "dft", "energy_above_hull_meV_per_atom": 0, "magnetic_order": "none"}, "notes_on_the_results": {"notes": ["Another cut of this face gives 1.07 J/m².", "The remaining notes are on the crystal's structure and ground state.", "Learned potentials relaxed some other structures of this formula and put them higher, and DFT didn't calculate them, so one may still be lower."]}, "run_times": {"this_property": ["The learned potential PET-OMat, first guess at the structure, which DFT may not use (12 atoms): 13 s on 4 vCPUs (AMD EPYC).", "The learned potential PET-OMat, screening and relaxations of candidate slabs, 3 runs (at most 112 atoms): from 37 s (1 face) to 2.9 min (14 faces) on 16 vCPUs, summing to 4.3 min.", "r²SCAN relaxation in a fixed cell, 4 runs (24 atoms, cell with vacuum): from 34 s (40 k-points, 4 steps) to 50 s (40 k-points, 5 steps) on 16 vCPUs (AMD EPYC), summing to 2.7 min.", "r²SCAN single point, 7 runs: from 21 s (12 atoms, 756 k-points) to 52 s (24 atoms, 96 k-points, cell with vacuum) on 16 vCPUs (AMD EPYC), summing to 3.8 min.", "Together these used 2.9 vCPU-hours.", "These runs were for 4 cuts of its faces together."]}}